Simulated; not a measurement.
{"step": "cyclo[CCHCHCHCH]* + O* → cyclo[CCCHCHCH]* + OH*", "face": "Rh(211)", "about": "Part of a network of reactions for the thermal atomic layer deposition of Rh on itself. The slab was cut from the crystal at rev-vdW-DF2's lattice (a = 3.811 Å), and is 8.4 Å thick, with its lowest 50% of atoms held. It has (111) terraces three atoms wide, between (100) steps. In rev-vdW-DF2's tests of this slab with Cl, CO and an adatom, a finer k-mesh than the energies' moved an energy of adsorption by up to 0.02 eV (1.3%), a wider cell (where the site was the same) by 0.006 eV (0.4%), and more held layers by 0.03 eV (1.7%), where the percentages are of those energies' mean size. The clean slab has no moment in rev-vdW-DF2, but r²SCAN+rVV10 has a magnetic state that is 2 meV an atom lower, which isn't used.", "method": "Plane-wave PAW DFT in our DFT code. rev-vdW-DF2 made the structures and vibrations, from starts that learned potentials proposed, and r²SCAN+rVV10, optB88-vdW and RPBE are single points on those structures. optB88-vdW is close kin to rev-vdW-DF2, so their agreement shows little, and RPBE has no dispersion, so it binds large fragments too weakly. A star marks what is adsorbed. Each fragment is alone in its cell on a clean face, where a film that grows is crowded and rough. Energies are electronic, with no zero-point energy unless they say so. The slab is Rh72, with its lowest 36 atoms held, in a cell of 1.07 nm² by 25 Å, with a dipole correction. Its k-mesh is 2×2 shifted for structures and 3×3 for energies, which are extrapolated from a Gaussian smearing of 0.2 eV. Each energy had a search for lower electronic states. rev-vdW-DF2's also tested for a magnet, and the other methods have spin only where it found one. Wavenumbers are with the slab held still, so by the reduced mass the stretch of a bond to one of its atoms is too low, by up to about half where that atom is much the lighter. Reactants and products are each at their lowest found, and apart, from runs that aren't among those timed here. Atoms count as bonded within 1.22 times the sum of their covalent radii plus 0.1 Å, and hollows of different stacking aren't told apart.", "search": "The learned potential PET-MAD began 18 scans and 40 guesses with the bonds half made, and refined the lowest, which it also tried at 24 other places. Another learned potential climbed from 32 copies of the lowest tops. DFT tried 2 of the lowest paths, and a lower one may exist. Moves between sites and conformers are taken to be faster than the step. One calculator jumped between all these structures, which is the likely cause of any warning on its trajectory's energy.", "known_errors": ["Against 15 barriers of small molecules on Ru, Rh, Ir and NiAl, derived from measurements (three are those of functionals that match molecular beams, one of them RPBE), the mean absolute error was 0.41 eV (46% of the mean size) in rev-vdW-DF2, 0.50 (55%) in r²SCAN+rVV10, 0.35 (39%) in optB88-vdW and 0.16 (18%) in RPBE. On average rev-vdW-DF2 put the 7 from the gas 0.56 eV (77%) too low, the 5 splittings on the surface 0.29 eV (31%) too low and the 3 recombinations 0.28 eV (22%) too high. In rev-vdW-DF2, 29 differences between them of over 0.2 eV (0.87 on average) were 58% off, and 86% had the right sign. So rev-vdW-DF2 missed our pass mark (0.2 eV and 25%, with differences under 50% off and 85% right in sign). RPBE met it. Trends between faces are barely tested. No measured case had a halogen, a precursor or a large ligand, or was on Mo or a silicide.", "A random 162 steps were searched again on PET-MAD alone, about three times as hard and from another seed. In rev-vdW-DF2 its top was over 0.1 eV lower (about 14% of a typical barrier) in 24, and that much higher in 11. Only 10 of the lower ones were converged saddles that lead to the products, and those were at most 0.5 eV lower.", "As a test of the program alone, VASP made r²SCAN+rVV10 single points on the same structures for 1099 steps of smaller fragments without spin. Its barriers differed from our DFT code's by a mean 0.004 eV (0.6% of their mean size), and by at most 0.03."], "outcome": "The top is a saddle that was converged on DFT's forces, with a negative curvature along its mode. DFT relaxations from its two sides gave the structures before and after it. Those could stop at 0.05 eV/Å, so either may be a shelf and no true minimum.", "top_above_the_reactants_eV": {"rev-vdW-DF2": 1.5, "r²SCAN+rVV10": 1.51, "optB88-vdW": 1.57, "RPBE": 1.71, "range": "0.21 eV, 13% of their mean size (0.07 eV without RPBE)"}, "reaction_energy_eV": {"rev-vdW-DF2": 0.12, "r²SCAN+rVV10": 0.14, "optB88-vdW": 0.14, "RPBE": 0.17, "range": "0.05 eV, 35% of their mean size (0.02 eV without RPBE)", "signs": "agree"}, "rates": {"about": "By transition-state theory, at kT/h over the highest in free energy of the top and the two sides, with no tunnelling, diffusion or count of equivalent paths. Where two fragments meet, a constant is per site, and is to be multiplied by both coverages. The adsorbate's atoms vibrate harmonically on a rigid slab, with imaginary modes and those under 50 cm⁻¹ raised to that, which understates the entropy of what is loosely bound.", "°C": [200, 300, 400], "forward": {"rev-vdW-DF2_zero_point_change_to_the_top_eV": -0.15, "rev-vdW-DF2_prefactor_over_the_top_at_300_°C_per_s": "4.4e+12", "log10_rate_constant_per_s": {"rev-vdW-DF2": [-1.9, 0.7, 2.5], "r²SCAN+rVV10": [-2.0, 0.6, 2.5], "optB88-vdW": [-2.6, 0.1, 2.0], "RPBE": [-4.1, -1.1, 1.0], "range": [2.2, 1.8, 1.5], "range_without_RPBE": [0.7, 0.6, 0.5]}}, "backward": {"rev-vdW-DF2_zero_point_change_to_the_top_eV": -0.14, "rev-vdW-DF2_prefactor_over_the_top_at_300_°C_per_s": "3.6e+12", "log10_rate_constant_per_s": {"rev-vdW-DF2": [-0.7, 1.6, 3.3], "r²SCAN+rVV10": [-0.6, 1.7, 3.4], "optB88-vdW": [-1.2, 1.2, 2.9], "RPBE": [-2.4, 0.2, 2.1], "range": [1.8, 1.5, 1.3], "range_without_RPBE": [0.6, 0.5, 0.5]}}}, "in_rev-vdW-DF2": {"apart": {"cyclo[CCHCHCHCH]*": "C to 3 Rh; C to 1 Rh (×4)", "O*": "O to 2 Rh", "cyclo[CCCHCHCH]*": "C to 2 Rh (×2); C to 1 Rh (×3)", "OH*": "O to 2 Rh"}, "along_the_path": {"before": {"eV_against_the_top_on_the_structures_mesh": -1.08, "parting_C2–H3_Å": 1.09, "forming_H3–O10_Å": 3.39, "bonded": "C to 3 Rh; C to 1 Rh (×3); C to 2 Rh; O to 3 Rh"}, "top": {"eV_against_the_top_on_the_structures_mesh": 0.0, "parting_C2–H3_Å": 1.44, "forming_H3–O10_Å": 1.19, "bonded": "C to 3 Rh; C to 2 Rh (×2); C to 1 Rh (×2); O to 2 Rh"}, "after": {"eV_against_the_top_on_the_structures_mesh": -0.64, "parting_C2–H3_Å": 2.85, "forming_H3–O10_Å": 0.98, "bonded": "C to 2 Rh (×2); C to 1 Rh (×3); O to 2 Rh"}}, "at_the_top": {"bonds_to_the_slab_Å": {"C1–Rh(s)": [1.98, 2.38, 2.41], "C2–Rh(s)": [2.21, 2.46], "C4–Rh(s)": [2.09], "C6–Rh(s)": [2.17], "C8–Rh(s)": [2.45, 2.45], "O10–Rh(s)": [1.99, 2.04]}, "own_bonds_Å": {"C1–C2": 1.45, "C2–C4": 1.47, "C4–C6": 1.47, "C1–C8": 1.47, "C6–C8": 1.45, "H3–O10": 1.19}, "bader_charge_e": -1.04, "bader_charges_e": {"C1": -0.2, "C2": -0.31, "C4": -0.11, "C6": -0.1, "C8": -0.11, "O10": -0.87}, "work_function_eV": {"clean": 5.15, "with_it": 4.8}, "d_band_centre_of_the_bonded_atoms_when_clean_eV": -1.75, "largest_move_of_a_slab_atom_Å": 0.15, "wavenumbers_cm-1": "1293i 117 161 213 261 319 330 364 424 483 544 576 738 757 760 812 842 947 963 1014 1026 1109 1177 1212 1267 1287 1320 3033 3058 3081", "structure_Å": "C1 0.00 0.00 0.52; C2 -1.40 0.22 0.84; H3 -2.50 1.15 0.84; C4 -1.82 -0.91 1.69; H5 -2.59 -0.82 2.46; C6 -0.69 -1.83 1.83; H7 -0.58 -2.51 2.68; C8 0.43 -1.27 1.11; H9 1.47 -1.53 1.33; O10 -3.58 1.61 0.68; Rh(s) -1.41 0.34 -1.37; Rh(s) 0.68 -1.38 -1.33; Rh(s) 1.06 1.20 -0.65; Rh(s) -2.90 -1.55 0.01; Rh(s) -0.77 -3.15 0.10; Rh(s) -3.47 2.09 -1.30; Rh(s) -4.91 0.28 0.02"}}, "run_times": ["a search for a fragment's poses with the learned potential PET-MAD (81 atoms): 535 s on 16 vCPUs (Intel Xeon).", "a search for a step's saddles with the learned potential PET-MAD (82 atoms): 1,876 s on 16 vCPUs (AMD EPYC).", "rev-vdW-DF2 search for a saddle and its ends in our DFT code, with the learned potential PET-MAD choosing the steps (82 atoms): 623 s on 16 vCPUs (AMD EPYC).", "rev-vdW-DF2 relaxation of a slab in our DFT code (72 atoms): 34 s on 16 vCPUs (AMD EPYC).", "rev-vdW-DF2 single point on a slab in our DFT code, with a search for lower electronic states, 3 runs (72 to 82 atoms): 25 to 401 s each on 16 vCPUs (AMD EPYC).", "r²SCAN+rVV10 single point on a slab in our DFT code, with a search for lower electronic states, 2 runs (72 to 82 atoms): 122 to 154 s each on 16 vCPUs (AMD EPYC).", "optB88-vdW single point on a slab in our DFT code, with a search for lower electronic states, 2 runs (72 to 82 atoms): 38 to 60 s each on 16 vCPUs (AMD EPYC).", "RPBE single point on a slab in our DFT code, with a search for lower electronic states, 2 runs (72 to 82 atoms): 29 to 52 s each on 16 vCPUs (AMD EPYC).", "searches for saddles and their ends with a learned potential, and not DFT (82 atoms): 18 s on one shared H100.", "rev-vdW-DF2 force constants of an adsorbate by finite differences in our DFT code, 2 runs (82 atoms): 535 to 588 s each on 16 vCPUs (AMD EPYC)."]}